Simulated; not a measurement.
{"formula": "Ca3Rh6As5", "space_group": "Pmmn", "property": "relaxed structure and formation energy", "method": {"name": "r²SCAN", "program": "dft", "known_error": "On compounds other than oxides and halides in our tests, it missed measured formation enthalpies by 0.06 eV per atom and volumes by 1.6% on average. Its competing phases and elements may have used any of our builds. Put on one zero, their energies agreed within 0.13 meV per atom in nine of ten, but about one magnetic run in fifty ended in another state."}, "notes": ["A learned potential took the relaxation's first steps, and DFT finished it. No distortion of lower symmetry was looked for, except any that an order of spins or orbitals brings, so the crystal may be unstable against one.", "The hull is built from a list of measured and predicted phases of these elements, in the same method. Most of those were relaxed by a learned potential and then loosely by DFT, which in a few left the potential's cell as it was.", "In our tests the cohesive energies of 22 transition metals missed by 0.4 eV per atom on average, and a compound carries its elements' errors in proportion.", "The states at the Fermi level are averaged over about 0.1 eV.", "A label such as Ca1 counts that element's sites, in the structure's order.", "The formation energy is relative to fcc Ca, fcc Rh and black As (not its usual form).", "Our list of phases has no other structure of this formula, so none was compared."], "structure": {"origin_choice": 2, "cell": {"a": 3.979, "b": 12.516, "c": 9.993}, "sites": [["Ca", "2a", 0.25, 0.25, 0.2387], ["Ca", "4e", 0.25, 0.5959, 0.2494], ["Rh", "2b", 0.25, 0.75, 0.0076], ["Rh", "2b", 0.25, 0.75, 0.5214], ["Rh", "4e", 0.25, 0.0822, 0.4899], ["Rh", "4e", 0.25, 0.549, 0.8992], ["As", "2a", 0.25, 0.25, 0.6202], ["As", "4e", 0.25, 0.1296, 0.9824], ["As", "4e", 0.25, 0.575, 0.6547]], "relaxed_in": "r²SCAN", "before_relaxation": {"source": "a calculated one from the Alexandria database", "space_group": "Pmmn", "origin_choice": 2, "cell": {"a": 4.02, "b": 12.648, "c": 10.003}, "sites": [["Ca", "2a", 0.25, 0.25, 0.2391], ["Ca", "4e", 0.25, 0.5942, 0.25], ["Rh", "2b", 0.25, 0.75, 0.0096], ["Rh", "2b", 0.25, 0.75, 0.5195], ["Rh", "4e", 0.25, 0.0825, 0.4912], ["Rh", "4e", 0.25, 0.5491, 0.9009], ["As", "2a", 0.25, 0.25, 0.6248], ["As", "4e", 0.25, 0.1305, 0.981], ["As", "4e", 0.25, 0.5762, 0.6545]]}}, "values": {"formation_energy_eV_per_atom": -0.887, "energy_above_hull_meV_per_atom": 17, "cohesive_energy_eV_per_atom": 4.69, "band_gap_eV": 0.0, "states_at_fermi_level_per_eV_per_atom": 0.55, "unenhanced_sommerfeld_coefficient_mJ_per_K2_per_mol_of_atoms": 1.29, "density_g_per_cm3": 7.42, "volume_Å3_per_atom": 17.77, "magnetic_order": "none", "dimensions_of_bonding": 3, "is_polar": false, "nearest_neighbours_Å": {"Rh–As": 2.39, "Ca–As": 2.97}, "neighbours": {"Ca1": "6 As (2 at 2.97 and 4 at 3.14 Å) and 4 Rh (2 at 3.12 and 2 at 3.16 Å) [distorted CaAs₆ trigonal prism; 1 more As at 3.81 Å]", "Ca2": "6 As (2 at 3.06, 2 at 3.07 and 2 at 3.08 Å) and 3 Rh (2 at 3.07 and 1 at 3.09 Å) [CaAs₆ trigonal prism]", "Rh1": "4 As at 2.50 Å, 2 Rh at 2.74 Å and 4 Ca (2 at 3.09 and 2 at 3.16 Å)", "Rh2": "4 As (2 at 2.44 and 2 at 2.56 Å), 4 Rh at 2.90 Å and 2 Ca at 3.12 Å [RhAs₄ tetrahedron, angles 108 to 117°]", "Rh3": "4 As (2 at 2.46, 1 at 2.47 and 1 at 2.57 Å) and 4 Rh (2 at 2.87 and 2 at 2.90 Å) [RhAs₄ tetrahedron]", "Rh4": "4 As (1 at 2.39, 1 at 2.47 and 2 at 2.53 Å), 3 Rh (1 at 2.74 and 2 at 3.09 Å) and 2 Ca at 3.07 Å [RhAs₄ tetrahedron, angles 102 to 118°]", "As1": "4 Rh (2 at 2.44 and 2 at 2.47 Å) and 4 Ca at 3.06 Å", "As2": "5 Rh (1 at 2.39, 2 at 2.50 and 2 at 2.53 Å) and 3 Ca (1 at 2.97 and 2 at 3.08 Å)", "As3": "5 Rh at 2.46 to 2.57 Å and 4 Ca (2 at 3.07 and 2 at 3.14 Å)"}, "shortest_distances_of_other_pairs_Å": {"Ca–Ca": 3.86}, "lowest_mixture_of_other_formulas": [{"formula": "Ca5Rh19As12", "space_group": "P-62m", "share_of_atoms": 0.812, "formation_energy_eV_per_atom": -0.804, "structure_is_by_analogy": true}, {"formula": "Ca5As4", "space_group": "Cmce", "share_of_atoms": 0.135, "formation_energy_eV_per_atom": -1.354, "structure_is_by_analogy": true}, {"formula": "CaAs", "space_group": "P-62m", "share_of_atoms": 0.053, "formation_energy_eV_per_atom": -1.288, "structure_is_from": "the Materials Project"}], "energy_above_that_mixture_meV_per_atom": 17}, "notes_on_the_results": {"notes": ["Through its 6 As, Ca1 shares edges with 4 Ca and 10 Rh, and corners with 8 Ca (Ca–As–Ca 136 to 142°) and 10 Rh. Through its 6 As, Ca2 shares faces with 2 Ca, edges with 2 Ca and 8 Rh, and corners with 6 Ca (Ca–As–Ca 130 to 142°) and 12 Rh. Through its 4 As, each Rh shares edges with 4 to 5 Ca and 3 to 4 Rh, and corners with 3 to 8 Ca and 6 to 10 Rh (Rh–As–Rh 104 to 148°).", "No lower state came from starting with parallel or opposed spins."]}, "run_times": {"relaxation_and_ground_state": ["The learned potential PET-MAD, first guess at the structure, which DFT may not use (28 atoms): 14 s on 4 vCPUs (AMD EPYC).", "r²SCAN single point (28 atoms, 20 k-points, spin-polarised): 53 s on 4 vCPUs (Intel Xeon).", "r²SCAN single point, 16 runs: from 15 s (28 atoms, 84 k-points, light settings) to 73 s (28 atoms, 72 k-points, spin-polarised, light settings) on 16 vCPUs (Intel Xeon), summing to 10 min.", "r²SCAN relaxation (28 atoms, 84 k-points, 6 steps): 34 s on 16 vCPUs (Intel Xeon).", "r²SCAN single point with band energies (28 atoms, 96 k-points, bands at 117 k-points): 80 s on 16 vCPUs (Intel Xeon).", "Together these used 3.2 vCPU-hours."]}}